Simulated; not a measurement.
{"formula": "C3H5LiO2", "space_group": "P2_1/c", "property": "Raman spectrum", "method": {"name": "harmonic modes at Γ, from force constants by displacements in r²SCAN+rVV10, and Born charges and Raman tensors by perturbation theory in r²SCAN, with Placzek's formula for a powder's areas at 532 nm and 300 K, off resonance", "program": "The DFT code, with our own scripts for the modes, their symmetries and their areas", "known_error": "In our tests on 40 insulators, half of 110 measured Raman lines were met within 1.4%, and nine in ten within 7%; the line of largest area was the one that is measured strongest in 8 of 10 crystals (whose spectra we took from memory), and no efficiency was set against a measured one."}, "notes": ["Strongest means of largest area. Widths aren't calculated, and a narrow line may stand taller.", "Only a few kinds of bond are examined in naming a mode's motion, so it may also stretch others.", "The remaining notes are on the crystal's structure and ground state.", "The gap in r²SCAN+rVV10 is typically 20 to 30% too narrow, by our tests."], "caution": "Some of these results are doubtful; see the notes after them.", "values": {"lines_allowed_by_symmetry": 66, "strongest_line_cm-1": 3004, "strongest_line_percent_of_area": 22, "strongest_line_efficiency_1e-9_per_cm_per_sr": 82, "total_efficiency_1e-9_per_cm_per_sr": 370, "lines": [{"frequency_cm-1": 46, "symmetry": "Bg", "area_percent_of_strongest": null, "kinetic_energy_and_motion": "C 44%, O 37%; shifts C₃H₅O₂ groups"}, {"frequency_cm-1": 79, "symmetry": "Ag", "area_percent_of_strongest": 3, "kinetic_energy_and_motion": "C 67%, H 25%"}, {"frequency_cm-1": 93, "symmetry": "Ag", "area_percent_of_strongest": 19, "kinetic_energy_and_motion": "O 63%, C 24%"}, {"frequency_cm-1": 94, "symmetry": "Bg", "area_percent_of_strongest": 3, "kinetic_energy_and_motion": "C 53%, O 31%, H 15%; shifts C₃H₅O₂ groups"}, {"frequency_cm-1": 99, "symmetry": "Ag", "area_percent_of_strongest": 6, "kinetic_energy_and_motion": "C 58%, H 21%, O 20%; shifts C₃H₅O₂ groups"}, {"frequency_cm-1": 107, "symmetry": "Bg", "area_percent_of_strongest": 1, "kinetic_energy_and_motion": "C 49%, H 35%, O 16%; bends C₃H₅O₂ groups"}, {"frequency_cm-1": 121, "symmetry": "Ag", "area_percent_of_strongest": 2, "kinetic_energy_and_motion": "C 54%, H 41%; turns C₃H₅O₂ groups"}, {"frequency_cm-1": 122, "symmetry": "Bg", "area_percent_of_strongest": 19, "kinetic_energy_and_motion": "C 43%, O 32%, H 25%; turns C₃H₅O₂ groups"}, {"frequency_cm-1": 129, "symmetry": "Bg", "area_percent_of_strongest": 12, "kinetic_energy_and_motion": "C 54%, O 26%, H 20%; shifts C₃H₅O₂ groups"}, {"frequency_cm-1": 156, "symmetry": "Ag", "area_percent_of_strongest": 10, "kinetic_energy_and_motion": "O 47%, C 35%; shifts C₃H₅O₂ groups"}, {"frequency_cm-1": 164, "symmetry": "Ag", "area_percent_of_strongest": 10, "kinetic_energy_and_motion": "O 59%, C 26%"}, {"frequency_cm-1": 191, "symmetry": "Bg", "area_percent_of_strongest": 5, "kinetic_energy_and_motion": "O 73%, C 16%"}, {"frequency_cm-1": 197, "symmetry": "Ag", "area_percent_of_strongest": 7, "kinetic_energy_and_motion": "O 69%, C 19%"}, {"frequency_cm-1": 216, "symmetry": "Bg", "area_percent_of_strongest": "<1", "kinetic_energy_and_motion": "O 53%, C 24%, H 22%"}, {"frequency_cm-1": 245, "symmetry": "Ag", "area_percent_of_strongest": 4, "kinetic_energy_and_motion": "H 80%; bends C₃H₅O₂ groups"}, {"frequency_cm-1": 246, "symmetry": "Bg", "area_percent_of_strongest": "<1", "kinetic_energy_and_motion": "H 71%, O 19%; bends C₃H₅O₂ groups"}, {"frequency_cm-1": 308, "symmetry": "Ag", "area_percent_of_strongest": 2, "kinetic_energy_and_motion": "O 40%, C 29%, Li 17%; bends C₃H₅O₂ groups"}, {"frequency_cm-1": 315, "symmetry": "Bg", "area_percent_of_strongest": "<1", "kinetic_energy_and_motion": "O 39%, C 32%, H 16%; bends C₃H₅O₂ groups"}, {"frequency_cm-1": 364, "symmetry": "Ag", "area_percent_of_strongest": "<1", "kinetic_energy_and_motion": "Li 74%, O 17%"}, {"frequency_cm-1": 381, "symmetry": "Bg", "area_percent_of_strongest": "<1", "kinetic_energy_and_motion": "Li 78%, O 17%"}, {"frequency_cm-1": 462, "symmetry": "Bg", "area_percent_of_strongest": "<1", "kinetic_energy_and_motion": "Li 60%, C 17%"}, {"frequency_cm-1": 467, "symmetry": "Ag", "area_percent_of_strongest": 5, "kinetic_energy_and_motion": "Li 47%, C 21%, O 21%"}, {"frequency_cm-1": 470, "symmetry": "Ag", "area_percent_of_strongest": "<1", "kinetic_energy_and_motion": "Li 79%"}, {"frequency_cm-1": 531, "symmetry": "Bg", "area_percent_of_strongest": "<1", "kinetic_energy_and_motion": "Li 69%, O 15%"}, {"frequency_cm-1": 551, "symmetry": "Bg", "area_percent_of_strongest": "<1", "kinetic_energy_and_motion": "Li 36%, H 25%, C 21%; bends C₃H₅O₂ groups"}, {"frequency_cm-1": 564, "symmetry": "Ag", "area_percent_of_strongest": 2, "kinetic_energy_and_motion": "Li 47%, O 26%"}, {"frequency_cm-1": 611, "symmetry": "Ag", "area_percent_of_strongest": 5, "kinetic_energy_and_motion": "O 36%, C 34%, H 26%; bends C₃H₅O₂ groups"}, {"frequency_cm-1": 623, "symmetry": "Bg", "area_percent_of_strongest": "<1", "kinetic_energy_and_motion": "O 39%, C 22%, Li 20%; bends C₃H₅O₂ groups"}, {"frequency_cm-1": 679, "symmetry": "Ag", "area_percent_of_strongest": "<1", "kinetic_energy_and_motion": "O 40%, C 36%, H 22%; bends C₃H₅O₂ groups"}, {"frequency_cm-1": 683, "symmetry": "Bg", "area_percent_of_strongest": "<1", "kinetic_energy_and_motion": "O 38%, C 38%, H 23%; bends C₃H₅O₂ groups"}, {"frequency_cm-1": 815, "symmetry": "Ag", "area_percent_of_strongest": 1, "kinetic_energy_and_motion": "H 64%, C 31%; bends C₃H₅O₂ groups"}, {"frequency_cm-1": 816, "symmetry": "Bg", "area_percent_of_strongest": "<1", "kinetic_energy_and_motion": "H 64%, C 31%; bends C₃H₅O₂ groups"}, {"frequency_cm-1": 891, "symmetry": "Ag", "area_percent_of_strongest": 15, "kinetic_energy_and_motion": "O 45%, C 35%, H 20%"}, {"frequency_cm-1": 900, "symmetry": "Bg", "area_percent_of_strongest": 1, "kinetic_energy_and_motion": "O 44%, C 36%, H 19%"}, {"frequency_cm-1": 1017, "symmetry": "Ag", "area_percent_of_strongest": "<1", "kinetic_energy_and_motion": "H 48%, C 39%"}, {"frequency_cm-1": 1022, "symmetry": "Bg", "area_percent_of_strongest": 3, "kinetic_energy_and_motion": "H 47%, C 41%"}, {"frequency_cm-1": 1093, "symmetry": "Ag", "area_percent_of_strongest": 7, "kinetic_energy_and_motion": "C 55%, H 42%; bends C₃H₅O₂ groups"}, {"frequency_cm-1": 1095, "symmetry": "Bg", "area_percent_of_strongest": "<1", "kinetic_energy_and_motion": "H 52%, C 46%; bends C₃H₅O₂ groups"}, {"frequency_cm-1": 1098, "symmetry": "Ag", "area_percent_of_strongest": 1, "kinetic_energy_and_motion": "H 50%, C 49%; bends C₃H₅O₂ groups"}, {"frequency_cm-1": 1099, "symmetry": "Bg", "area_percent_of_strongest": "<1", "kinetic_energy_and_motion": "C 56%, H 41%; bends C₃H₅O₂ groups"}, {"frequency_cm-1": 1279, "symmetry": "Bg", "area_percent_of_strongest": "<1", "kinetic_energy_and_motion": "H 84%, C 16%; bends C₃H₅O₂ groups"}, {"frequency_cm-1": 1286, "symmetry": "Ag", "area_percent_of_strongest": 4, "kinetic_energy_and_motion": "H 83%, C 16%; bends C₃H₅O₂ groups"}, {"frequency_cm-1": 1319, "symmetry": "Ag", "area_percent_of_strongest": 1, "kinetic_energy_and_motion": "H 59%, C 32%; bends C₃H₅O₂ groups"}, {"frequency_cm-1": 1320, "symmetry": "Bg", "area_percent_of_strongest": "<1", "kinetic_energy_and_motion": "H 58%, C 33%; bends C₃H₅O₂ groups"}, {"frequency_cm-1": 1382, "symmetry": "Ag", "area_percent_of_strongest": "<1", "kinetic_energy_and_motion": "H 76%, C 22%; bends C₃H₅O₂ groups"}, {"frequency_cm-1": 1396, "symmetry": "Bg", "area_percent_of_strongest": "<1", "kinetic_energy_and_motion": "H 77%, C 22%; bends C₃H₅O₂ groups"}, {"frequency_cm-1": 1427, "symmetry": "Bg", "area_percent_of_strongest": "<1", "kinetic_energy_and_motion": "H 76%, C 18%; bends C₃H₅O₂ groups"}, {"frequency_cm-1": 1427, "symmetry": "Ag", "area_percent_of_strongest": 15, "kinetic_energy_and_motion": "H 86%; bends C₃H₅O₂ groups"}, {"frequency_cm-1": 1447, "symmetry": "Bg", "area_percent_of_strongest": 2, "kinetic_energy_and_motion": "C 47%, H 31%, O 22%; stretches C–O symmetrically"}, {"frequency_cm-1": 1456, "symmetry": "Ag", "area_percent_of_strongest": 12, "kinetic_energy_and_motion": "C 50%, O 25%, H 24%; stretches C–O symmetrically"}, {"frequency_cm-1": 1475, "symmetry": "Bg", "area_percent_of_strongest": "<1", "kinetic_energy_and_motion": "H 96%; bends C₃H₅O₂ groups"}, {"frequency_cm-1": 1477, "symmetry": "Ag", "area_percent_of_strongest": 7, "kinetic_energy_and_motion": "H 90%; bends C₃H₅O₂ groups"}, {"frequency_cm-1": 1486, "symmetry": "Ag", "area_percent_of_strongest": 6, "kinetic_energy_and_motion": "H 89%; bends C₃H₅O₂ groups"}, {"frequency_cm-1": 1494, "symmetry": "Bg", "area_percent_of_strongest": "<1", "kinetic_energy_and_motion": "H 87%; bends C₃H₅O₂ groups"}, {"frequency_cm-1": 1561, "symmetry": "Ag", "area_percent_of_strongest": "<1", "kinetic_energy_and_motion": "C 68%, O 26%; stretches C–O antisymmetrically"}, {"frequency_cm-1": 1596, "symmetry": "Bg", "area_percent_of_strongest": 1, "kinetic_energy_and_motion": "C 67%, O 26%; stretches C–O antisymmetrically"}, {"frequency_cm-1": 3004, "symmetry": "Ag", "area_percent_of_strongest": 100, "kinetic_energy_and_motion": "H 94%; stretches C–H"}, {"frequency_cm-1": 3006, "symmetry": "Bg", "area_percent_of_strongest": 16, "kinetic_energy_and_motion": "H 94%; stretches C–H"}, {"frequency_cm-1": 3020, "symmetry": "Ag", "area_percent_of_strongest": 56, "kinetic_energy_and_motion": "H 97%; stretches C–H symmetrically"}, {"frequency_cm-1": 3022, "symmetry": "Bg", "area_percent_of_strongest": "<1", "kinetic_energy_and_motion": "H 97%; stretches C–H symmetrically"}, {"frequency_cm-1": 3066, "symmetry": "Ag", "area_percent_of_strongest": 15, "kinetic_energy_and_motion": "H 92%; stretches C–H"}, {"frequency_cm-1": 3066, "symmetry": "Bg", "area_percent_of_strongest": 28, "kinetic_energy_and_motion": "H 92%; stretches C–H"}, {"frequency_cm-1": 3090, "symmetry": "Ag", "area_percent_of_strongest": 14, "kinetic_energy_and_motion": "H 91%; stretches C–H antisymmetrically"}, {"frequency_cm-1": 3091, "symmetry": "Bg", "area_percent_of_strongest": 8, "kinetic_energy_and_motion": "H 91%; stretches C–H antisymmetrically"}, {"frequency_cm-1": 3112, "symmetry": "Ag", "area_percent_of_strongest": 9, "kinetic_energy_and_motion": "H 91%; stretches C–H antisymmetrically"}, {"frequency_cm-1": 3112, "symmetry": "Bg", "area_percent_of_strongest": 9, "kinetic_energy_and_motion": "H 91%; stretches C–H antisymmetrically"}], "optical_modes_by_where_symmetry_allows_them": {"Raman": "33Ag + 33Bg", "infrared": "32Au + 31Bu"}, "mean_electronic_permittivity": 2.27}, "structure": {"cell": {"a": 9.455, "b": 4.931, "c": 8.365, "beta": 93.25}, "sites": [["Li", "4e", 0.0061, 0.1001, 0.3553], ["H", "4e", 0.2147, 0.1639, 0.133], ["H", "4e", 0.3188, 0.7027, 0.2007], ["H", "4e", 0.3194, 0.1903, 0.9696], ["H", "4e", 0.4268, 0.7276, 0.0368], ["H", "4e", 0.4525, 0.5453, 0.6997], ["C", "4e", 0.1512, 0.5932, 0.4413], ["C", "4e", 0.2675, 0.0424, 0.0439], ["C", "4e", 0.3725, 0.6541, 0.6254], ["O", "4e", 0.0868, 0.0472, 0.833], ["O", "4e", 0.1214, 0.6624, 0.9678]], "relaxed_in": "r²SCAN+rVV10", "starting_structure": "a measured one from the Crystallography Open Database"}, "ground_state": {"method": "r²SCAN+rVV10", "program": "dft", "energy_above_hull_meV_per_atom": 58, "magnetic_order": "none"}, "notes_on_the_results": {"notes": ["Its lines under 50 cm⁻¹ aren't counted among the strongest, in the shares or in the efficiencies. They lie close to the laser's own line, and their areas go nearly as the inverse square of an unsure frequency. As calculated, and in percent of the strongest line above 50 cm⁻¹, the area is 5 at 46 cm⁻¹.", "In the vibration at 3004 cm⁻¹, with the largest move of an atom taken as 0.1 Å, the first-order changes of length include +0.01 to +0.11 Å for C–H (1.09 to 1.10 Å long).", "For the three strongest lines above 50 cm⁻¹, the sites with at least 15% of the kinetic energy are: H1 (82%) in the Ag line at 3004 cm⁻¹; H4 (42%), H5 (31%) and H2 (19%) in the Ag line at 3020 cm⁻¹; H3 (79%) in the Bg line at 3066 cm⁻¹. An element's sites are numbered in the structure's order.", "In its harmonic spectrum, by frozen waves, a mode at Γ or on the zone's boundary is too soft, beside the calculation's noise, to be sure of its frequency or that it's real.", "The remaining notes are on the crystal's structure and ground state.", "Its volume ends 5% smaller than in the measured structure from which it began. The calculation leaves out thermal and zero-point expansion."]}, "run_times": {"this_property": ["r²SCAN+rVV10 finite-difference Γ-point phonons with their ground state (44 atoms, 24 k-points): 7.5 min on 16 vCPUs (Intel Xeon).", "r²SCAN DFPT permittivity and Born charges with their ground state (44 atoms, 24 k-points, further k-points of its own for the field's response): 10 s on 16 vCPUs (AMD EPYC).", "r²SCAN DFPT Raman tensors and χ⁽²⁾ with their ground state (44 atoms, 16 k-points, further k-points of its own for the field's response): 59 s on 16 vCPUs (Intel Xeon).", "Together these used 2.3 vCPU-hours."]}}